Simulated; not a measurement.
{"step": "AlCl2* → AlCl* + Cl*", "face": "Al₃Ta(110)", "about": "Part of a network of reactions for the thermal atomic layer deposition of Al3Ta on itself. The slab was cut from the crystal at rev-vdW-DF2's lattice (a = 3.846, c = 8.550 Å), and is 8.1 Å thick, with its lowest 57% of atoms held and Al outermost. In rev-vdW-DF2 it had the lowest surface energy of 23 endings of 9 low-index faces that aren't polar, each in its smallest cell, at chemical potentials midway between those of the film's equilibria with its two neighbouring solids. In rev-vdW-DF2's tests of this slab with Cl, CO and an adatom, a finer k-mesh than the energies' moved an energy of adsorption by up to 0.01 eV (0.7%), a wider cell (where the site was the same) by 0.01 eV (0.6%), and more held layers by 0.04 eV (2.3%), where the percentages are of those energies' mean size.", "method": "Plane-wave PAW DFT in our DFT code. rev-vdW-DF2 made the structures and vibrations, from starts that learned potentials proposed, and r²SCAN+rVV10, optB88-vdW and RPBE are single points on those structures. optB88-vdW is close kin to rev-vdW-DF2, so their agreement shows little, and RPBE has no dispersion, so it binds large fragments too weakly. A star marks what is adsorbed. Each fragment is alone in its cell on a clean face, where a film that grows is crowded and rough. Energies are electronic, with no zero-point energy unless they say so. The slab is Al66Ta18, with its lowest 48 atoms held, in a cell of 1.40 nm² by 25 Å, with a dipole correction. Its k-mesh is 2×2 shifted for structures and 3×3 for energies, which are extrapolated from a Gaussian smearing of 0.2 eV. Each energy had a search for lower electronic states. rev-vdW-DF2's also tested for a magnet, and the other methods have spin only where it found one. Wavenumbers are with the slab held still, so by the reduced mass the stretch of a bond to one of its atoms is too low, by up to about half where that atom is much the lighter. Reactants and products are each at their lowest found, and apart, from runs that aren't among those timed here. Atoms count as bonded within 1.22 times the sum of their covalent radii plus 0.1 Å, and hollows of different stacking aren't told apart.", "search": "The learned potential PET-MAD began 18 scans and 40 guesses with the bonds half made, and refined the lowest, which it also tried at 24 other places. Another learned potential climbed from 32 copies of the lowest tops. DFT tried 3 of the lowest paths, and a lower one may exist. Moves between sites and conformers are taken to be faster than the step. One calculator jumped between all these structures, which is the likely cause of any warning on its trajectory's energy.", "known_errors": ["Against 15 barriers of small molecules on Ru, Rh, Ir and NiAl, derived from measurements (three are those of functionals that match molecular beams, one of them RPBE), the mean absolute error was 0.41 eV (46% of the mean size) in rev-vdW-DF2, 0.50 (55%) in r²SCAN+rVV10, 0.35 (39%) in optB88-vdW and 0.16 (18%) in RPBE. On average rev-vdW-DF2 put the 7 from the gas 0.56 eV (77%) too low, the 5 splittings on the surface 0.29 eV (31%) too low and the 3 recombinations 0.28 eV (22%) too high. In rev-vdW-DF2, 29 differences between them of over 0.2 eV (0.87 on average) were 58% off, and 86% had the right sign. So rev-vdW-DF2 missed our pass mark (0.2 eV and 25%, with differences under 50% off and 85% right in sign). RPBE met it. Trends between faces are barely tested. No measured case had a halogen, a precursor or a large ligand, or was on Mo or a silicide.", "In all 26 whole reactions that were checked against tabulated enthalpies (of metal halides, carbonyls and RuO₄), all four methods put the way from the gaseous precursor to the film too far uphill, by a mean 1.6 to 1.9 eV a molecule (47% to 57% of the mean size). Their spread doesn't show this error, and how it's shared among the steps is unknown.", "A random 162 steps were searched again on PET-MAD alone, about three times as hard and from another seed. In rev-vdW-DF2 its top was over 0.1 eV lower (about 14% of a typical barrier) in 24, and that much higher in 11. Only 10 of the lower ones were converged saddles that lead to the products, and those were at most 0.5 eV lower.", "As a test of the program alone, VASP made r²SCAN+rVV10 single points on the same structures for 1099 steps of smaller fragments without spin. Its barriers differed from our DFT code's by a mean 0.004 eV (0.6% of their mean size), and by at most 0.03."], "outcome": "The top is a saddle that was converged on DFT's forces, with a negative curvature along its mode. DFT relaxations from its two sides gave the structures before and after it. Those could stop at 0.05 eV/Å, so either may be a shelf and no true minimum.", "top_above_the_reactants_eV": {"rev-vdW-DF2": 0.49, "r²SCAN+rVV10": 0.56, "optB88-vdW": 0.49, "RPBE": 0.48, "range": "0.08 eV, 16% of their mean size (0.07 eV without RPBE)"}, "reaction_energy_eV": {"rev-vdW-DF2": 0.51, "r²SCAN+rVV10": 0.61, "optB88-vdW": 0.49, "RPBE": 0.45, "range": "0.16 eV, 31% of their mean size (0.12 eV without RPBE)", "signs": "agree"}, "rates": {"about": "By transition-state theory, at kT/h over the highest in free energy of the top and the two sides, with no tunnelling, diffusion or count of equivalent paths. Where two fragments meet, a constant is per site, and is to be multiplied by both coverages. The adsorbate's atoms vibrate harmonically on a rigid slab, with imaginary modes and those under 50 cm⁻¹ raised to that, which understates the entropy of what is loosely bound.", "°C": [200, 300, 400], "forward": {"rev-vdW-DF2_zero_point_change_to_the_top_eV": -0.01, "rev-vdW-DF2_prefactor_over_the_top_at_300_°C_per_s": "2.9e+12", "log10_rate_constant_per_s": {"rev-vdW-DF2": [7.3, 8.2, 8.9], "r²SCAN+rVV10": [6.5, 7.7, 8.4], "optB88-vdW": [7.4, 8.3, 8.9], "RPBE": [7.5, 8.4, 9.0], "range": [1.0, 0.7, 0.6], "range_without_RPBE": [0.9, 0.6, 0.5]}}, "backward": {"rev-vdW-DF2_zero_point_change_to_the_top_eV": -0.01, "rev-vdW-DF2_prefactor_over_the_top_at_300_°C_per_s": "3.1e+12", "log10_rate_constant_per_s": {"rev-vdW-DF2": [12.8, 12.7, 12.7], "r²SCAN+rVV10": [13.0, 13.0, 13.0], "optB88-vdW": [12.6, 12.6, 12.6], "RPBE": [12.3, 12.4, 12.4], "range": [0.7, 0.6, 0.6], "range_without_RPBE": [0.4, 0.4, 0.4]}}}, "in_rev-vdW-DF2": {"apart": {"AlCl2*": "Al to 4 Al and 1 Ta; Cl to 1 Al", "AlCl*": "Al to 4 Al and 1 Ta", "Cl*": "Cl to 2 Al"}, "along_the_path": {"before": {"eV_against_the_top_on_the_structures_mesh": -0.5, "parting_Al1–Cl3_Å": 2.25, "bonded": "Al to 4 Al and 1 Ta; Cl to 1 Al"}, "top": {"eV_against_the_top_on_the_structures_mesh": 0.0, "parting_Al1–Cl3_Å": 3.12, "bonded": "Al to 3 Al and 1 Ta; Cl to 2 Al"}, "after": {"eV_against_the_top_on_the_structures_mesh": 0.0, "parting_Al1–Cl3_Å": 3.36, "bonded": "Al to 3 Al and 1 Ta; Cl to 2 Al"}}, "at_the_top": {"bonds_to_the_slab_Å": {"Al1–Al(s)": [2.62, 2.86, 2.97], "Al1–Ta(s)": [2.62], "Cl3–Al(s)": [2.4, 2.54]}, "own_bonds_Å": {"Al1–Cl2": 2.12}, "bader_charge_e": -0.8, "bader_charges_e": {"Al1": 0.87, "Cl2": -0.81, "Cl3": -0.86}, "work_function_eV": {"clean": 4.01, "with_it": 4.56}, "d_band_centre_of_the_bonded_atoms_when_clean_eV": 0.47, "largest_move_of_a_slab_atom_Å": 0.27, "wavenumbers_cm-1": "42i 45 62 80 102 165 178 220 519", "structure_Å": "Al1 0.00 0.00 1.32; Cl2 -0.75 -0.33 3.28; Cl3 2.27 -2.00 2.07; Ta(s) -0.30 -0.31 -1.27; Al(s) 1.08 -2.45 0.04; Al(s) -1.64 1.94 0.00; Al(s) 1.14 2.06 0.18; Al(s) 3.79 -2.38 0.07"}}, "notes": ["In r²SCAN+rVV10 the top lies below the reactants or the products, so the barrier is only the rise to the higher of those."], "run_times": ["a search for a fragment's poses with the learned potential PET-MAD (87 atoms): 375 s on 16 vCPUs (AMD EPYC).", "a search for a step's saddles with the learned potential PET-MAD (87 atoms): 384 s on 16 vCPUs (AMD EPYC).", "rev-vdW-DF2 search for a saddle and its ends in our DFT code, with the learned potential PET-MAD choosing the steps, 2 runs (87 atoms): 353 to 817 s each on 16 vCPUs (AMD EPYC, Intel Xeon).", "rev-vdW-DF2 relaxation of a slab in our DFT code (84 atoms): 35 s on 16 vCPUs (AMD EPYC).", "rev-vdW-DF2 single point on a slab in our DFT code, with a search for lower electronic states, 3 runs (84 to 87 atoms): 18 to 356 s each on 16 vCPUs (AMD EPYC, Intel Xeon).", "r²SCAN+rVV10 single point on a slab in our DFT code, with a search for lower electronic states, 2 runs (84 to 87 atoms): 114 to 126 s each on 16 vCPUs (AMD EPYC).", "optB88-vdW single point on a slab in our DFT code, with a search for lower electronic states, 2 runs (84 to 87 atoms): 29 to 116 s each on 16 vCPUs (AMD EPYC, Intel Xeon).", "RPBE single point on a slab in our DFT code, with a search for lower electronic states, 2 runs (84 to 87 atoms): 28 to 52 s each on 16 vCPUs (AMD EPYC, Intel Xeon).", "searches for saddles and their ends with a learned potential, and not DFT (87 atoms): 8 s on one shared H100.", "rev-vdW-DF2 force constants of an adsorbate by finite differences in our DFT code (87 atoms): 226 s on 16 vCPUs (AMD EPYC)."]}